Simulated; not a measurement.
{"formula": "Ag3NpS4", "space_group": "P2/c", "property": "orbital make-up of the electronic states", "method": {"name": "r²SCAN, with Löwdin's projections of the states", "program": "our DFT code", "known_error": "In our tests on 61 crystals, our DFT code and VASP agreed within 0.05 eV on a centre and 1 point on a share nine times in ten, but another choice of orbitals often changes a share by 10 to 60% of itself, and typically moves a centre by 0.1 eV, or by 0.3 for an early metal's d and 0.7 for a metal's p."}, "notes": ["Our DFT code projects the states on free atoms' orbitals, made orthogonal by Löwdin's method, and our own script averages over energy, so counts and shares are approximate.", "A shell's centre is the mean energy of the middle 80% of its filled states, over all its element's atoms, and its marks are the means around their 10% and 90% points. Its count includes its share of the bonds, so a formally empty shell has one too.", "Energies are from the Fermi level, and states are counted down to −12 eV, or −17 for Np 6d and S 3p. A shell may have gaps between its marks, so its centre is a mean and needn't be a level. Weight in a distant band can pull a mark far out, and the centre too.", "In reality the 5f states of Np are much changed by spin–orbit coupling and by correlation, which are left out, so their figures are only a rough guide.", "Densities of states are of both spins, and are converged to about 5%, except beside narrow peaks and in dips. Those at the Fermi level are averaged over about 0.1 eV, so beside a steep edge they take in its tail.", "The rest of the states lies in shells that aren't named, such as most elements' outer s, or in no orbital, as between the atoms. Most metals' empty p shells aren't projected on, so their neighbours' counts and shares take in part of that weight.", "The d shell of Np is wide enough to take in part of the neighbours' states, so its weight in the filled states and at the Fermi level can be too high.", "The remaining notes are on the crystal's structure and ground state.", "A partly filled 5f shell has several states in r²SCAN, and a calculation can end in one that is up to 0.1 eV per atom above the lowest, with another gap and another ranking of the magnetic orders.", "The ground state's moments on neptunium are the spins alone, without the orbital moments that spin–orbit coupling brings. The real moments on neptunium, and their order, may be quite different, or they may vanish.", "r²SCAN puts the filled 5f levels of neptunium too high and the empty ones too low, which can close a gap.", "r²SCAN can give a metal moments that are too large, or that the real one lacks, and can choose the wrong order."], "caution": "The crystal's structure or ground state is in some doubt; see the notes after the results.", "structure": {"cell": {"a": 6.734, "b": 7.671, "c": 6.84, "beta": 113.09}, "sites": [["Ag", "2e", 0, 0.1377, 0.25], ["Ag", "2e", 0, 0.6378, 0.25], ["Ag", "2f", 0.5, 0.3684, 0.25], ["Np", "2f", 0.5, 0.8535, 0.25], ["S", "4g", 0.2474, 0.3817, 0.4886], ["S", "4g", 0.2569, 0.1092, 0.9864]], "relaxed_in": "r²SCAN", "starting_structure": "a calculated one from the Alexandria database"}, "values": {"filled_shells": {"Ag 4d": {"electrons_per_atom": 9.8, "centre_eV": -3.59, "lower_mark_eV": -4.8, "upper_mark_eV": -1.9}, "Np 6d": {"electrons_per_atom": 2.3, "centre_eV": null, "lower_mark_eV": null, "upper_mark_eV": -1.4}, "Np 5f": {"electrons_per_atom": 4.0, "centre_eV": -1.05, "lower_mark_eV": -2.4, "upper_mark_eV": -0.4}, "S 3p": {"electrons_per_atom": 4.7, "centre_eV": -3.02, "lower_mark_eV": -5.1, "upper_mark_eV": -0.7}}, "states_at_the_fermi_level_per_eV_per_atom": 0.43, "mean_states_per_eV_per_atom_in_ranges_from_the_fermi_level": {"−1.5 to 0 eV": 0.83, "−0.3 to 0 eV": 0.46, "0 to 0.3 eV": 0.3, "0 to 1.5 eV": 0.41}, "shares_at_the_fermi_level_percent": {"S 3p": 57, "Ag 4d": 22, "Np 5f": 15, "Np 6d": 2, "the rest": 4}, "states_at_the_fermi_level_per_eV_per_atom_of_its_element": {"Ag 4d": 0.26, "Np 6d": 0.054, "Np 5f": 0.5, "S 3p": 0.5}}, "ground_state": {"method": "r²SCAN", "program": "our DFT code", "energy_above_hull_meV_per_atom": 39, "magnetic_order": "antiferromagnetic"}, "notes_on_the_results": {"notes": ["Part of Np 6d lies far down, among the s bands, which pull its lower mark down to −12.9 eV, and can pull its centre too, which comes out at −5.14 eV, so neither is given as a value.", "Within 1.5 eV of the Fermi level the density of states, per eV and atom and averaged over about 0.1 eV, is highest (1.18) at −0.80 eV. Within 1.5 eV of the Fermi level it is lowest (0.053) at +0.65 eV.", "The remaining notes are on the crystal's structure and ground state.", "In its magnetic order, a distortion shifts atoms by up to 0.02 Å, which is averaged out in the structure that is given."]}, "run_times": {"this_property": ["Our DFT code, r²SCAN single point with density of states (32 atoms, 100 k-points, 486-point k-mesh for the density of states, spin-polarised): 31 min on 32 vCPUs (Intel Xeon)."]}}